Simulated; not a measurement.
{"material": "amorphous Hf₁O₁.₇₁N₀.₁₉ on 4H-SiC", "family": "amorphous insulators on GaN and silicon carbide", "design": {"channel": "4H-SiC", "host": "Hf", "guest": null, "share": 0.2, "nitrogen": 0.1}, "what": "one periodic stack of amorphous Hf₁O₁.₇₁N₀.₁₉ and 4H-SiC(0001), with two interfaces", "formula": "Hf33C120H24N8O66Si120", "method": "Quenched from the melt with the learned potential PET-MAD, and partly relaxed in r²SCAN with the channel's inner planes held. The barriers use this stack's line-up, HSE06 edges for the channel, and dielectric-dependent PBE0 edges for the vibrating glass. The channel is two mirrored halves, whose backs are capped with hydrogen and face each other across a gap.", "check_against_measurements": {"summary": "Barriers for holes were compared with 18 photoemission values from three groups, mostly of simple oxides on GaN. A change of insulator within one group's values was 0.63 eV off, against 1.03 eV for predicting no change, but among the metal oxides alone it was hardly better than predicting no change. Barriers for electrons failed the same check (1.6 eV off, no better than no change), and oxynitrides, the interface's own dipole and the other properties are unchecked.", "properties": {"barrier for holes": {"bar": "missed, with an error in a change of 0.63 eV, where 0.5 was allowed and predicting no change gives 1.03", "least_change_taken_as_resolved": "0.65 eV"}}, "failed": {"barrier for electrons": "an error in a change of 1.63 eV, against a bar of 0.50 and 1.60 for predicting no change"}}, "known_limit": "Against 12 measured cases on GaN and SiC, ten of this method's conduction edges were within about 0.8 eV, as often high as low. MgO's was about 3 eV too low, and that of an oxide of Al and Ti 1.5 eV too high. So a change in the barrier for electrons between insulators was no better than predicting none.", "caveats": ["By our own rule, a cell is partly crystallised if its cations' strongest Bragg peak is over half a perfect crystal's. Glassy ones have 0.15 to 0.4 of it, and some lie between.", "The hybrid's gaps of these glasses can miss those of real films by about 2 eV either way. Silica's is 9.9 eV against a measured 8.9 (Afanas'ev and Stesmans, 2000), and MgO's barriers on GaN are 2.3 eV for holes and 0.1 for electrons, against a measured 1.2 and 2.8 (Supardan and colleagues, 2019)."], "against_photoemission": "This very pair wasn't compared. In the check's HfO₂ on 4H-SiC, the insulator's conduction edge over the channel's valence edge is 0.23 eV above one group's measured value, and the barrier for holes is 0.57 eV above one group's measured value. Nitrogen moves the valence edge, and this design may miss by another amount.", "quench_ps": 13.8, "partly_crystallised": false, "strongest_bragg_peak_of_the_cations": 0.479, "barriers_ev": {"electrons": 0.771, "holes": 1.389}, "r2scan_gap_at_one_k_point_ev": 2.965, "largest_force_left_ev_angstrom": 0.097, "structure_from_learned_potential": {"lattice_angstrom": [[9.228, 5.328, 0.0], [-9.228, 5.328, 0.0], [0.0, 0.0, 43.418]], "sites_fractional": [["Si", 0.0051, 0.5087, 0.6303], ["Si", 0.1692, 0.8409, 0.6307], ["Si", 0.0008, 0.0065, 0.6316], ["Si", 0.1687, 0.3394, 0.6324], ["Si", 0.3351, 0.6725, 0.6312], ["Si", 0.3353, 0.1711, 0.6318], ["Si", 0.5027, 0.5018, 0.6324], ["Si", 0.6695, 0.8369, 0.6305], ["Si", 0.5051, 0.0037, 0.6315], ["Si", 0.666, 0.3366, 0.6294], ["Si", 0.8361, 0.6722, 0.6306], ["Si", 0.8358, 0.1779, 0.6317], ["C", 0.1702, 0.6744, 0.6165], ["C", 0.3371, 0.0053, 0.6174], ["C", 0.1685, 0.1716, 0.6176], ["C", 0.3359, 0.5049, 0.6177], ["C", 0.5021, 0.836, 0.6166], ["C", 0.4993, 0.3358, 0.6165], ["C", 0.6679, 0.6692, 0.6166], ["C", 0.8352, 0.007, 0.6175], ["C", 0.6678, 0.1708, 0.6161], ["C", 0.8356, 0.5041, 0.6166], ["C", 0.0025, 0.8402, 0.6169], ["C", 0.0045, 0.3408, 0.6167], ["Si", 0.1674, 0.6679, 0.573], ["Si", 0.3341, 0.0011, 0.5735], ["Si", 0.167, 0.1676, 0.5736], ["Si", 0.3338, 0.5009, 0.5737], ["Si", 0.5002, 0.8334, 0.5732], ["Si", 0.4993, 0.3335, 0.5731], ["Si", 0.6664, 0.6668, 0.5733], ["Si", 0.8337, 0.0013, 0.5735], ["Si", 0.6667, 0.167, 0.573], ["Si", 0.8336, 0.5005, 0.573], ["Si", 0.0004, 0.8347, 0.5732], ["Si", 0.0009, 0.3346, 0.5733], ["C", 0.1667, 0.5, 0.5588], ["C", 0.3333, 0.8333, 0.5588], ["C", 0.1667, 1.0, 0.5588], ["C", 0.3333, 0.3333, 0.5588], ["C", 0.5, 0.6667, 0.5588], ["C", 0.5, 0.1667, 0.5588], ["C", 0.6667, 0.5, 0.5588], ["C", 0.8333, 0.8333, 0.5588], ["C", 0.6667, 1.0, 0.5588], ["C", 0.8333, 0.3333, 0.5588], ["C", 0.0, 0.6667, 0.5588], ["C", 0.0, 0.1667, 0.5588], ["Si", 0.1667, 0.5, 0.5152], ["Si", 0.3333, 0.8333, 0.5152], ["Si", 0.1667, 1.0, 0.5152], ["Si", 0.3333, 0.3333, 0.5152], ["Si", 0.5, 0.6667, 0.5152], ["Si", 0.5, 0.1667, 0.5152], ["Si", 0.6667, 0.5, 0.5152], ["Si", 0.8333, 0.8333, 0.5152], ["Si", 0.6667, 1.0, 0.5152], ["Si", 0.8333, 0.3333, 0.5152], ["Si", 0.0, 0.6667, 0.5152], ["Si", 0.0, 0.1667, 0.5152], ["C", 0.1667, 0.6667, 0.5007], ["C", 0.3333, 0.0, 0.5007], ["C", 0.1667, 0.1667, 0.5007], ["C", 0.3333, 0.5, 0.5007], ["C", 0.5, 0.8333, 0.5007], ["C", 0.5, 0.3333, 0.5007], ["C", 0.6667, 0.6667, 0.5007], ["C", 0.8333, 0.0, 0.5007], ["C", 0.6667, 0.1667, 0.5007], ["C", 0.8333, 0.5, 0.5007], ["C", 0.0, 0.8333, 0.5007], ["C", 0.0, 0.3333, 0.5007], ["Si", 0.1667, 0.6667, 0.4572], ["Si", 0.3333, 0.0, 0.4572], ["Si", 0.1667, 0.1667, 0.4572], ["Si", 0.3333, 0.5, 0.4572], ["Si", 0.5, 0.8333, 0.4572], ["Si", 0.5, 0.3333, 0.4572], ["Si", 0.6667, 0.6667, 0.4572], ["Si", 0.8333, 0.0, 0.4572], ["Si", 0.6667, 0.1667, 0.4572], ["Si", 0.8333, 0.5, 0.4572], ["Si", 0.0, 0.8333, 0.4572], ["Si", 0.0, 0.3333, 0.4572], ["C", 1.0, 0.5, 0.4428], ["C", 0.1667, 0.8333, 0.4428], ["C", 0.0, 0.0, 0.4428], ["C", 0.1667, 0.3333, 0.4428], ["C", 0.3333, 0.6667, 0.4428], ["C", 0.3333, 0.1667, 0.4428], ["C", 0.5, 0.5, 0.4428], ["C", 0.6667, 0.8333, 0.4428], ["C", 0.5, 1.0, 0.4428], ["C", 0.6667, 0.3333, 0.4428], ["C", 0.8333, 0.6667, 0.4428], ["C", 0.8333, 0.1667, 0.4428], ["Si", 1.0, 0.5, 0.3992], ["Si", 0.1667, 0.8333, 0.3992], ["Si", 0.0, 0.0, 0.3992], ["Si", 0.1667, 0.3333, 0.3992], ["Si", 0.3333, 0.6667, 0.3992], ["Si", 0.3333, 0.1667, 0.3992], ["Si", 0.5, 0.5, 0.3992], ["Si", 0.6667, 0.8333, 0.3992], ["Si", 0.5, 1.0, 0.3992], ["Si", 0.6667, 0.3333, 0.3992], ["Si", 0.8333, 0.6667, 0.3992], ["Si", 0.8333, 0.1667, 0.3992], ["C", 0.1667, 0.6667, 0.3847], ["C", 0.3333, 0.0, 0.3847], ["C", 0.1667, 0.1667, 0.3847], ["C", 0.3333, 0.5, 0.3847], ["C", 0.5, 0.8333, 0.3847], ["C", 0.5, 0.3333, 0.3847], ["C", 0.6667, 0.6667, 0.3847], ["C", 0.8333, 0.0, 0.3847], ["C", 0.6667, 0.1667, 0.3847], ["C", 0.8333, 0.5, 0.3847], ["C", 0.0, 0.8333, 0.3847], ["C", 0.0, 0.3333, 0.3847], ["H", 0.1667, 0.6667, 0.36], ["H", 0.3333, 0.0, 0.36], ["H", 0.1667, 0.1667, 0.36], ["H", 0.3333, 0.5, 0.36], ["H", 0.5, 0.8333, 0.36], ["H", 0.5, 0.3333, 0.36], ["H", 0.6667, 0.6667, 0.36], ["H", 0.8333, 0.0, 0.36], ["H", 0.6667, 0.1667, 0.36], ["H", 0.8333, 0.5, 0.36], ["H", 0.0, 0.8333, 0.36], ["H", 0.0, 0.3333, 0.36], ["Si", 0.9959, 0.5023, 0.9991], ["Si", 0.1601, 0.8321, 0.9988], ["Si", 0.9949, 0.998, 0.9991], ["Si", 0.159, 0.3338, 1.0], ["Si", 0.332, 0.669, 0.9996], ["Si", 0.3325, 0.1692, 0.9999], ["Si", 0.494, 0.4994, 0.0004], ["Si", 0.6645, 0.833, 0.9981], ["Si", 0.4937, 0.9987, 0.9993], ["Si", 0.6629, 0.3338, 0.9998], ["Si", 0.8258, 0.6626, 0.0015], ["Si", 0.8262, 0.1636, 0.0013], ["C", 0.1639, 0.6675, 0.0132], ["C", 0.3276, 0.9992, 0.0136], ["C", 0.1632, 0.1673, 0.0129], ["C", 0.3277, 0.4999, 0.0141], ["C", 0.4982, 0.8344, 0.0138], ["C", 0.497, 0.3345, 0.0147], ["C", 0.6602, 0.6655, 0.0146], ["C", 0.8302, 0.9987, 0.0144], ["C", 0.6598, 0.1652, 0.0141], ["C", 0.8304, 0.4983, 0.0146], ["C", 0.9958, 0.832, 0.0143], ["C", 0.9945, 0.3344, 0.0144], ["Si", 0.1661, 0.6669, 0.0576], ["Si", 0.3323, 0.9997, 0.0576], ["Si", 0.1659, 0.1667, 0.0575], ["Si", 0.3325, 0.5001, 0.0579], ["Si", 0.5001, 0.8337, 0.0576], ["Si", 0.4997, 0.3337, 0.0581], ["Si", 0.6653, 0.6666, 0.058], ["Si", 0.8327, 0.9993, 0.0578], ["Si", 0.6651, 0.1661, 0.0579], ["Si", 0.833, 0.4994, 0.0581], ["Si", 0.9996, 0.8334, 0.0578], ["Si", 0.9992, 0.3339, 0.058], ["C", 0.1667, 0.5, 0.0724], ["C", 0.3333, 0.8333, 0.0724], ["C", 0.1667, 1.0, 0.0724], ["C", 0.3333, 0.3333, 0.0724], ["C", 0.5, 0.6667, 0.0724], ["C", 0.5, 0.1667, 0.0724], ["C", 0.6667, 0.5, 0.0724], ["C", 0.8333, 0.8333, 0.0724], ["C", 0.6667, 1.0, 0.0724], ["C", 0.8333, 0.3333, 0.0724], ["C", 0.0, 0.6667, 0.0724], ["C", 0.0, 0.1667, 0.0724], ["Si", 0.1667, 0.5, 0.116], ["Si", 0.3333, 0.8333, 0.116], ["Si", 0.1667, 1.0, 0.116], ["Si", 0.3333, 0.3333, 0.116], ["Si", 0.5, 0.6667, 0.116], ["Si", 0.5, 0.1667, 0.116], ["Si", 0.6667, 0.5, 0.116], ["Si", 0.8333, 0.8333, 0.116], ["Si", 0.6667, 1.0, 0.116], ["Si", 0.8333, 0.3333, 0.116], ["Si", 0.0, 0.6667, 0.116], ["Si", 0.0, 0.1667, 0.116], ["C", 0.1667, 0.6667, 0.1305], ["C", 0.3333, 0.0, 0.1305], ["C", 0.1667, 0.1667, 0.1305], ["C", 0.3333, 0.5, 0.1305], ["C", 0.5, 0.8333, 0.1305], ["C", 0.5, 0.3333, 0.1305], ["C", 0.6667, 0.6667, 0.1305], ["C", 0.8333, 0.0, 0.1305], ["C", 0.6667, 0.1667, 0.1305], ["C", 0.8333, 0.5, 0.1305], ["C", 0.0, 0.8333, 0.1305], ["C", 0.0, 0.3333, 0.1305], ["Si", 0.1667, 0.6667, 0.174], ["Si", 0.3333, 0.0, 0.174], ["Si", 0.1667, 0.1667, 0.174], ["Si", 0.3333, 0.5, 0.174], ["Si", 0.5, 0.8333, 0.174], ["Si", 0.5, 0.3333, 0.174], ["Si", 0.6667, 0.6667, 0.174], ["Si", 0.8333, 0.0, 0.174], ["Si", 0.6667, 0.1667, 0.174], ["Si", 0.8333, 0.5, 0.174], ["Si", 0.0, 0.8333, 0.174], ["Si", 0.0, 0.3333, 0.174], ["C", 1.0, 0.5, 0.1883], ["C", 0.1667, 0.8333, 0.1883], ["C", 0.0, 0.0, 0.1883], ["C", 0.1667, 0.3333, 0.1883], ["C", 0.3333, 0.6667, 0.1883], ["C", 0.3333, 0.1667, 0.1883], ["C", 0.5, 0.5, 0.1883], ["C", 0.6667, 0.8333, 0.1883], ["C", 0.5, 1.0, 0.1883], ["C", 0.6667, 0.3333, 0.1883], ["C", 0.8333, 0.6667, 0.1883], ["C", 0.8333, 0.1667, 0.1883], ["Si", 1.0, 0.5, 0.232], ["Si", 0.1667, 0.8333, 0.232], ["Si", 0.0, 0.0, 0.232], ["Si", 0.1667, 0.3333, 0.232], ["Si", 0.3333, 0.6667, 0.232], ["Si", 0.3333, 0.1667, 0.232], ["Si", 0.5, 0.5, 0.232], ["Si", 0.6667, 0.8333, 0.232], ["Si", 0.5, 1.0, 0.232], ["Si", 0.6667, 0.3333, 0.232], ["Si", 0.8333, 0.6667, 0.232], ["Si", 0.8333, 0.1667, 0.232], ["C", 0.1667, 0.6667, 0.2465], ["C", 0.3333, 0.0, 0.2465], ["C", 0.1667, 0.1667, 0.2465], ["C", 0.3333, 0.5, 0.2465], ["C", 0.5, 0.8333, 0.2465], ["C", 0.5, 0.3333, 0.2465], ["C", 0.6667, 0.6667, 0.2465], ["C", 0.8333, 0.0, 0.2465], ["C", 0.6667, 0.1667, 0.2465], ["C", 0.8333, 0.5, 0.2465], ["C", 0.0, 0.8333, 0.2465], ["C", 0.0, 0.3333, 0.2465], ["H", 0.1667, 0.6667, 0.2711], ["H", 0.3333, 0.0, 0.2711], ["H", 0.1667, 0.1667, 0.2711], ["H", 0.3333, 0.5, 0.2711], ["H", 0.5, 0.8333, 0.2711], ["H", 0.5, 0.3333, 0.2711], ["H", 0.6667, 0.6667, 0.2711], ["H", 0.8333, 0.0, 0.2711], ["H", 0.6667, 0.1667, 0.2711], ["H", 0.8333, 0.5, 0.2711], ["H", 0.0, 0.8333, 0.2711], ["H", 0.0, 0.3333, 0.2711], ["O", 0.9983, 0.5066, 0.9601], ["Hf", 0.8431, 0.8134, 0.9376], ["O", 0.4548, 0.3508, 0.7899], ["Hf", 0.9582, 0.3156, 0.9355], ["N", 0.0794, 0.1037, 0.7299], ["O", 0.4735, 0.4845, 0.9619], ["O", 0.3627, 0.365, 0.727], ["Hf", 0.0666, 0.4728, 0.7593], ["O", 0.4734, 0.5272, 0.8391], ["O", 0.2992, 0.8309, 0.9112], ["Hf", 0.1651, 0.6959, 0.7008], ["O", 0.3683, 0.8257, 0.79], ["O", 0.6511, 0.2385, 0.7216], ["N", 0.6708, 0.8333, 0.9586], ["O", 0.0389, 0.1017, 0.7931], ["O", 0.9681, 0.5554, 0.7251], ["O", 0.4864, 0.1772, 0.9072], ["Hf", 0.8134, 0.5666, 0.875], ["N", 0.5042, 0.4923, 0.672], ["Hf", 0.5553, 0.8832, 0.701], ["Hf", 0.3388, 0.4977, 0.6979], ["Hf", 0.9752, 0.2389, 0.8104], ["O", 0.6733, 0.8346, 0.6687], ["O", 0.7656, 0.5346, 0.783], ["O", 0.6613, 0.3373, 0.6674], ["Hf", 0.2101, 0.6947, 0.823], ["N", 0.654, 0.0241, 0.9004], ["Hf", 0.4695, 0.2093, 0.8184], ["Hf", 0.2368, 0.2259, 0.763], ["O", 0.6492, 0.5053, 0.9033], ["Hf", 0.9274, 0.1237, 0.703], ["Hf", 0.8236, 0.0192, 0.8777], ["O", 0.1743, 0.3463, 0.6704], ["O", 0.1302, 0.8434, 0.7292], ["O", 0.8433, 0.2065, 0.8505], ["Hf", 0.1014, 0.6664, 0.9205], ["Hf", 0.6189, 0.5643, 0.8058], ["O", 0.5178, 0.6855, 0.7154], ["O", 0.3376, 0.3511, 0.9083], ["O", 0.8251, 0.1688, 0.9639], ["O", 0.3707, 0.8515, 0.7222], ["N", 0.8466, 0.2061, 0.6703], ["O", 0.6825, 0.8889, 0.8445], ["O", 0.4054, 0.7434, 0.8426], ["O", 0.3396, 0.671, 0.9613], ["O", 0.6566, 0.3404, 0.9623], ["Hf", 0.6902, 0.6632, 0.6984], ["O", 0.0125, 0.5285, 0.6685], ["O", 0.168, 0.8469, 0.6692], ["O", 0.8306, 0.7828, 0.7333], ["O", 0.9872, 0.9838, 0.9614], ["O", 0.933, 0.2937, 0.7275], ["Hf", 0.9162, 0.6743, 0.7574], ["O", 0.7563, 0.8226, 0.8965], ["O", 0.0999, 0.6637, 0.7777], ["N", 0.7384, 0.0008, 0.7285], ["O", 0.527, 0.0643, 0.8404], ["Hf", 0.1867, 0.1934, 0.8794], ["O", 0.8368, 0.355, 0.899], ["O", 0.0746, 0.4766, 0.8232], ["Hf", 0.3061, 0.0076, 0.931], ["O", 0.0271, 0.5964, 0.8703], ["Hf", 0.8343, 0.3663, 0.6953], ["O", 0.9542, 0.8361, 0.7881], ["O", 0.6796, 0.4943, 0.7194], ["O", 0.7522, 0.6602, 0.8446], ["O", 0.9999, 0.0164, 0.8563], ["Hf", 0.5588, 0.6939, 0.8654], ["Hf", 0.7272, 0.1656, 0.7576], ["O", 0.2905, 0.1525, 0.8439], ["O", 0.2613, 0.0604, 0.7871], ["O", 0.3346, 0.1672, 0.6705], ["O", 0.1562, 0.8353, 0.8344], ["Hf", 0.5087, 0.3096, 0.7043], ["O", 0.5297, 0.1013, 0.779], ["O", 0.1467, 0.3446, 0.9615], ["O", 0.1578, 0.8307, 0.9601], ["O", 0.1255, 0.3005, 0.8484], ["O", 0.5161, 0.9946, 0.6685], ["O", 0.9934, 0.1965, 0.902], ["O", 0.8381, 0.6803, 0.6679], ["Hf", 0.5239, 0.3581, 0.9329], ["O", 0.8143, 0.6543, 0.9644], ["O", 0.6379, 0.3472, 0.8462], ["O", 0.939, 0.7086, 0.9094], ["Hf", 0.6452, 0.187, 0.8785], ["O", 0.8809, 0.332, 0.7822], ["Hf", 0.3257, 0.9437, 0.7588], ["Hf", 0.1671, 0.017, 0.7011], ["Hf", 0.8297, 0.9216, 0.7691], ["O", 0.4789, 0.9879, 0.961], ["O", 0.1564, 0.3598, 0.7757], ["Hf", 0.5323, 0.8662, 0.9319], ["O", 0.6497, 0.7494, 0.7867], ["O", 0.0066, 0.017, 0.6703], ["O", 0.1712, 0.0336, 0.9063], ["O", 0.2098, 0.5532, 0.7236], ["O", 0.3471, 0.1742, 0.9618], ["O", 0.3522, 0.1183, 0.729], ["O", 0.4598, 0.6743, 0.9065], ["Hf", 0.0951, 0.971, 0.8216], ["Hf", 0.5601, 0.9283, 0.8147], ["N", 0.7658, 0.0528, 0.7922], ["Hf", 0.3133, 0.5028, 0.9321], ["Hf", 0.0233, 0.4019, 0.8689], ["N", 0.1389, 0.492, 0.9098], ["O", 0.326, 0.6748, 0.6699]]}, "structure_after_r2scan": {"lattice_angstrom": [[9.228, 5.328, 0.0], [-9.228, 5.328, 0.0], [0.0, 0.0, 43.418]], "sites_fractional": [["Si", 0.0055, 0.5056, 0.6302], ["Si", 0.1696, 0.8376, 0.6308], ["Si", 0.0023, 0.0032, 0.6316], ["Si", 0.1691, 0.3363, 0.6325], ["Si", 0.3357, 0.6696, 0.6312], ["Si", 0.336, 0.1679, 0.6318], ["Si", 0.5039, 0.4988, 0.6326], ["Si", 0.6708, 0.8341, 0.6305], ["Si", 0.5057, 0.0007, 0.6317], ["Si", 0.667, 0.3337, 0.6297], ["Si", 0.8366, 0.6692, 0.6308], ["Si", 0.8365, 0.174, 0.6318], ["C", 0.1706, 0.6716, 0.6166], ["C", 0.3375, 0.0023, 0.6175], ["C", 0.1694, 0.1691, 0.6177], ["C", 0.3365, 0.5023, 0.6178], ["C", 0.503, 0.8335, 0.6167], ["C", 0.5004, 0.333, 0.6167], ["C", 0.6688, 0.6668, 0.6166], ["C", 0.8363, 0.004, 0.6175], ["C", 0.6683, 0.1681, 0.6163], ["C", 0.836, 0.5016, 0.6166], ["C", 0.003, 0.8371, 0.617], ["C", 0.0049, 0.3381, 0.6168], ["Si", 0.1674, 0.6675, 0.573], ["Si", 0.3343, 0.0006, 0.5735], ["Si", 0.1671, 0.1672, 0.5737], ["Si", 0.334, 0.5004, 0.5738], ["Si", 0.5004, 0.833, 0.5733], ["Si", 0.4995, 0.3329, 0.5732], ["Si", 0.6664, 0.6662, 0.5733], ["Si", 0.834, 0.0008, 0.5736], ["Si", 0.6668, 0.1665, 0.5732], ["Si", 0.8336, 0.5, 0.5731], ["Si", 0.0004, 0.8342, 0.5733], ["Si", 0.001, 0.3341, 0.5734], ["C", 0.1667, 0.5, 0.5588], ["C", 0.3333, 0.8333, 0.5588], ["C", 0.1667, 1.0, 0.5588], ["C", 0.3333, 0.3333, 0.5588], ["C", 0.5, 0.6667, 0.5588], ["C", 0.5, 0.1667, 0.5588], ["C", 0.6667, 0.5, 0.5588], ["C", 0.8333, 0.8333, 0.5588], ["C", 0.6667, 1.0, 0.5588], ["C", 0.8333, 0.3333, 0.5588], ["C", 0.0, 0.6667, 0.5588], ["C", 0.0, 0.1667, 0.5588], ["Si", 0.1667, 0.5, 0.5152], ["Si", 0.3333, 0.8333, 0.5152], ["Si", 0.1667, 1.0, 0.5152], ["Si", 0.3333, 0.3333, 0.5152], ["Si", 0.5, 0.6667, 0.5152], ["Si", 0.5, 0.1667, 0.5152], ["Si", 0.6667, 0.5, 0.5152], ["Si", 0.8333, 0.8333, 0.5152], ["Si", 0.6667, 1.0, 0.5152], ["Si", 0.8333, 0.3333, 0.5152], ["Si", 0.0, 0.6667, 0.5152], ["Si", 0.0, 0.1667, 0.5152], ["C", 0.1667, 0.6667, 0.5007], ["C", 0.3333, 0.0, 0.5007], ["C", 0.1667, 0.1667, 0.5007], ["C", 0.3333, 0.5, 0.5007], ["C", 0.5, 0.8333, 0.5007], ["C", 0.5, 0.3333, 0.5007], ["C", 0.6667, 0.6667, 0.5007], ["C", 0.8333, 0.0, 0.5007], ["C", 0.6667, 0.1667, 0.5007], ["C", 0.8333, 0.5, 0.5007], ["C", 0.0, 0.8333, 0.5007], ["C", 0.0, 0.3333, 0.5007], ["Si", 0.1667, 0.6667, 0.4572], ["Si", 0.3333, 0.0, 0.4572], ["Si", 0.1667, 0.1667, 0.4572], ["Si", 0.3333, 0.5, 0.4572], ["Si", 0.5, 0.8333, 0.4572], ["Si", 0.5, 0.3333, 0.4572], ["Si", 0.6667, 0.6667, 0.4572], ["Si", 0.8333, 0.0, 0.4572], ["Si", 0.6667, 0.1667, 0.4572], ["Si", 0.8333, 0.5, 0.4572], ["Si", 0.0, 0.8333, 0.4572], ["Si", 0.0, 0.3333, 0.4572], ["C", 1.0, 0.5, 0.4428], ["C", 0.1667, 0.8333, 0.4428], ["C", 0.0, 0.0, 0.4428], ["C", 0.1667, 0.3333, 0.4428], ["C", 0.3333, 0.6667, 0.4428], ["C", 0.3333, 0.1667, 0.4428], ["C", 0.5, 0.5, 0.4428], ["C", 0.6667, 0.8333, 0.4428], ["C", 0.5, 1.0, 0.4428], ["C", 0.6667, 0.3333, 0.4428], ["C", 0.8333, 0.6667, 0.4428], ["C", 0.8333, 0.1667, 0.4428], ["Si", 1.0, 0.5, 0.3992], ["Si", 0.1667, 0.8333, 0.3992], ["Si", 0.0, 0.0, 0.3992], ["Si", 0.1667, 0.3333, 0.3992], ["Si", 0.3333, 0.6667, 0.3992], ["Si", 0.3333, 0.1667, 0.3992], ["Si", 0.5, 0.5, 0.3992], ["Si", 0.6667, 0.8333, 0.3992], ["Si", 0.5, 1.0, 0.3992], ["Si", 0.6667, 0.3333, 0.3992], ["Si", 0.8333, 0.6667, 0.3992], ["Si", 0.8333, 0.1667, 0.3992], ["C", 0.1667, 0.6667, 0.3847], ["C", 0.3333, 0.0, 0.3847], ["C", 0.1667, 0.1667, 0.3847], ["C", 0.3333, 0.5, 0.3847], ["C", 0.5, 0.8333, 0.3847], ["C", 0.5, 0.3333, 0.3847], ["C", 0.6667, 0.6667, 0.3847], ["C", 0.8333, 0.0, 0.3847], ["C", 0.6667, 0.1667, 0.3847], ["C", 0.8333, 0.5, 0.3847], ["C", 0.0, 0.8333, 0.3847], ["C", 0.0, 0.3333, 0.3847], ["H", 0.1667, 0.6667, 0.36], ["H", 0.3333, 0.0, 0.36], ["H", 0.1667, 0.1667, 0.36], ["H", 0.3333, 0.5, 0.36], ["H", 0.5, 0.8333, 0.36], ["H", 0.5, 0.3333, 0.36], ["H", 0.6667, 0.6667, 0.36], ["H", 0.8333, 0.0, 0.36], ["H", 0.6667, 0.1667, 0.36], ["H", 0.8333, 0.5, 0.36], ["H", 0.0, 0.8333, 0.36], ["H", 0.0, 0.3333, 0.36], ["Si", 0.9968, 0.4992, 0.9992], ["Si", 0.1612, 0.8293, 0.999], ["Si", 0.9958, 0.9952, 0.9994], ["Si", 0.1601, 0.331, 1.0], ["Si", 0.333, 0.6658, 0.9996], ["Si", 0.3335, 0.1658, 0.9999], ["Si", 0.4948, 0.496, 0.0005], ["Si", 0.6663, 0.8304, 0.9983], ["Si", 0.4954, 0.9958, 0.9994], ["Si", 0.664, 0.3315, 0.0001], ["Si", 0.8269, 0.6602, 0.0018], ["Si", 0.8277, 0.1618, 0.0015], ["C", 0.1649, 0.6649, 0.0133], ["C", 0.329, 0.9966, 0.0137], ["C", 0.1644, 0.1649, 0.0128], ["C", 0.3288, 0.4973, 0.0142], ["C", 0.4991, 0.8317, 0.0138], ["C", 0.4977, 0.3317, 0.0148], ["C", 0.6612, 0.6627, 0.0147], ["C", 0.8315, 0.997, 0.0146], ["C", 0.6611, 0.1631, 0.0142], ["C", 0.8315, 0.4962, 0.0147], ["C", 0.9968, 0.8297, 0.0145], ["C", 0.9957, 0.3321, 0.0145], ["Si", 0.1662, 0.6663, 0.0575], ["Si", 0.3325, 0.9991, 0.0576], ["Si", 0.1661, 0.1663, 0.0574], ["Si", 0.3326, 0.4996, 0.0579], ["Si", 0.5003, 0.8331, 0.0575], ["Si", 0.4997, 0.3331, 0.0581], ["Si", 0.6653, 0.6661, 0.0579], ["Si", 0.8328, 0.9989, 0.0578], ["Si", 0.6652, 0.1657, 0.0578], ["Si", 0.8332, 0.499, 0.0581], ["Si", 0.9998, 0.8328, 0.0579], ["Si", 0.9994, 0.3335, 0.058], ["C", 0.1667, 0.5, 0.0724], ["C", 0.3333, 0.8333, 0.0724], ["C", 0.1667, 1.0, 0.0724], ["C", 0.3333, 0.3333, 0.0724], ["C", 0.5, 0.6667, 0.0724], ["C", 0.5, 0.1667, 0.0724], ["C", 0.6667, 0.5, 0.0724], ["C", 0.8333, 0.8333, 0.0724], ["C", 0.6667, 1.0, 0.0724], ["C", 0.8333, 0.3333, 0.0724], ["C", 0.0, 0.6667, 0.0724], ["C", 0.0, 0.1667, 0.0724], ["Si", 0.1667, 0.5, 0.116], ["Si", 0.3333, 0.8333, 0.116], ["Si", 0.1667, 1.0, 0.116], ["Si", 0.3333, 0.3333, 0.116], ["Si", 0.5, 0.6667, 0.116], ["Si", 0.5, 0.1667, 0.116], ["Si", 0.6667, 0.5, 0.116], ["Si", 0.8333, 0.8333, 0.116], ["Si", 0.6667, 1.0, 0.116], ["Si", 0.8333, 0.3333, 0.116], ["Si", 0.0, 0.6667, 0.116], ["Si", 0.0, 0.1667, 0.116], ["C", 0.1667, 0.6667, 0.1305], ["C", 0.3333, 0.0, 0.1305], ["C", 0.1667, 0.1667, 0.1305], ["C", 0.3333, 0.5, 0.1305], ["C", 0.5, 0.8333, 0.1305], ["C", 0.5, 0.3333, 0.1305], ["C", 0.6667, 0.6667, 0.1305], ["C", 0.8333, 0.0, 0.1305], ["C", 0.6667, 0.1667, 0.1305], ["C", 0.8333, 0.5, 0.1305], ["C", 0.0, 0.8333, 0.1305], ["C", 0.0, 0.3333, 0.1305], ["Si", 0.1667, 0.6667, 0.174], ["Si", 0.3333, 0.0, 0.174], ["Si", 0.1667, 0.1667, 0.174], ["Si", 0.3333, 0.5, 0.174], ["Si", 0.5, 0.8333, 0.174], ["Si", 0.5, 0.3333, 0.174], ["Si", 0.6667, 0.6667, 0.174], ["Si", 0.8333, 0.0, 0.174], ["Si", 0.6667, 0.1667, 0.174], ["Si", 0.8333, 0.5, 0.174], ["Si", 0.0, 0.8333, 0.174], ["Si", 0.0, 0.3333, 0.174], ["C", 1.0, 0.5, 0.1883], ["C", 0.1667, 0.8333, 0.1883], ["C", 0.0, 0.0, 0.1883], ["C", 0.1667, 0.3333, 0.1883], ["C", 0.3333, 0.6667, 0.1883], ["C", 0.3333, 0.1667, 0.1883], ["C", 0.5, 0.5, 0.1883], ["C", 0.6667, 0.8333, 0.1883], ["C", 0.5, 1.0, 0.1883], ["C", 0.6667, 0.3333, 0.1883], ["C", 0.8333, 0.6667, 0.1883], ["C", 0.8333, 0.1667, 0.1883], ["Si", 1.0, 0.5, 0.232], ["Si", 0.1667, 0.8333, 0.232], ["Si", 0.0, 0.0, 0.232], ["Si", 0.1667, 0.3333, 0.232], ["Si", 0.3333, 0.6667, 0.232], ["Si", 0.3333, 0.1667, 0.232], ["Si", 0.5, 0.5, 0.232], ["Si", 0.6667, 0.8333, 0.232], ["Si", 0.5, 1.0, 0.232], ["Si", 0.6667, 0.3333, 0.232], ["Si", 0.8333, 0.6667, 0.232], ["Si", 0.8333, 0.1667, 0.232], ["C", 0.1667, 0.6667, 0.2465], ["C", 0.3333, 0.0, 0.2465], ["C", 0.1667, 0.1667, 0.2465], ["C", 0.3333, 0.5, 0.2465], ["C", 0.5, 0.8333, 0.2465], ["C", 0.5, 0.3333, 0.2465], ["C", 0.6667, 0.6667, 0.2465], ["C", 0.8333, 0.0, 0.2465], ["C", 0.6667, 0.1667, 0.2465], ["C", 0.8333, 0.5, 0.2465], ["C", 0.0, 0.8333, 0.2465], ["C", 0.0, 0.3333, 0.2465], ["H", 0.1667, 0.6667, 0.2711], ["H", 0.3333, 0.0, 0.2711], ["H", 0.1667, 0.1667, 0.2711], ["H", 0.3333, 0.5, 0.2711], ["H", 0.5, 0.8333, 0.2711], ["H", 0.5, 0.3333, 0.2711], ["H", 0.6667, 0.6667, 0.2711], ["H", 0.8333, 0.0, 0.2711], ["H", 0.6667, 0.1667, 0.2711], ["H", 0.8333, 0.5, 0.2711], ["H", 0.0, 0.8333, 0.2711], ["H", 0.0, 0.3333, 0.2711], ["O", 0.9999, 0.501, 0.9603], ["Hf", 0.8472, 0.8089, 0.9375], ["O", 0.4633, 0.3435, 0.7898], ["Hf", 0.9598, 0.307, 0.9351], ["N", 0.0798, 0.0923, 0.7306], ["O", 0.4746, 0.4788, 0.9621], ["O", 0.3629, 0.3578, 0.7266], ["Hf", 0.0727, 0.4658, 0.7592], ["O", 0.479, 0.521, 0.839], ["O", 0.3033, 0.8241, 0.912], ["Hf", 0.1676, 0.6892, 0.7005], ["O", 0.3754, 0.8163, 0.7899], ["O", 0.6568, 0.2352, 0.7222], ["N", 0.6741, 0.8286, 0.9588], ["O", 0.0519, 0.0994, 0.7937], ["O", 0.9701, 0.5475, 0.7255], ["O", 0.4921, 0.1718, 0.9077], ["Hf", 0.8167, 0.5579, 0.8749], ["N", 0.5067, 0.4875, 0.6721], ["Hf", 0.5595, 0.8795, 0.7007], ["Hf", 0.3416, 0.492, 0.6978], ["Hf", 0.9837, 0.2332, 0.8105], ["O", 0.6753, 0.8303, 0.6687], ["O", 0.7763, 0.5311, 0.7844], ["O", 0.6651, 0.3336, 0.6678], ["Hf", 0.2178, 0.6884, 0.8229], ["N", 0.6607, 0.0196, 0.9007], ["Hf", 0.4746, 0.2008, 0.8184], ["Hf", 0.2426, 0.2182, 0.7628], ["O", 0.6537, 0.501, 0.9037], ["Hf", 0.9326, 0.1173, 0.7025], ["Hf", 0.8294, 0.0129, 0.8772], ["O", 0.1747, 0.3417, 0.6705], ["O", 0.1347, 0.8362, 0.7295], ["O", 0.8494, 0.2009, 0.8507], ["Hf", 0.105, 0.6613, 0.9218], ["Hf", 0.6238, 0.5573, 0.8055], ["O", 0.5198, 0.6808, 0.7152], ["O", 0.3402, 0.3445, 0.9087], ["O", 0.8272, 0.1659, 0.9641], ["O", 0.375, 0.8453, 0.7223], ["N", 0.8463, 0.1977, 0.6706], ["O", 0.6894, 0.8839, 0.8443], ["O", 0.4131, 0.7382, 0.8428], ["O", 0.3409, 0.665, 0.9614], ["O", 0.6581, 0.3372, 0.9627], ["Hf", 0.6918, 0.6575, 0.6987], ["O", 0.0129, 0.5224, 0.6686], ["O", 0.1689, 0.8413, 0.6693], ["O", 0.8365, 0.7743, 0.7333], ["O", 0.9878, 0.9783, 0.9618], ["O", 0.9384, 0.287, 0.7272], ["Hf", 0.9235, 0.6687, 0.7579], ["O", 0.7604, 0.8182, 0.8967], ["O", 0.1082, 0.6588, 0.7777], ["N", 0.7439, 0.9946, 0.7287], ["O", 0.5347, 0.0577, 0.8402], ["Hf", 0.1922, 0.1868, 0.8797], ["O", 0.8401, 0.3493, 0.8989], ["O", 0.0858, 0.4706, 0.8228], ["Hf", 0.3117, 0.0028, 0.9309], ["O", 0.0279, 0.5888, 0.8687], ["Hf", 0.838, 0.3591, 0.6953], ["O", 0.9641, 0.8326, 0.7881], ["O", 0.6745, 0.4875, 0.7203], ["O", 0.7555, 0.6528, 0.8447], ["O", 0.0061, 0.0102, 0.8563], ["Hf", 0.5633, 0.6884, 0.8651], ["Hf", 0.7351, 0.1593, 0.7574], ["O", 0.2978, 0.1474, 0.8445], ["O", 0.2705, 0.0538, 0.7876], ["O", 0.3357, 0.1626, 0.6706], ["O", 0.1691, 0.833, 0.8343], ["Hf", 0.5115, 0.3027, 0.7042], ["O", 0.5365, 0.088, 0.7788], ["O", 0.1487, 0.341, 0.9617], ["O", 0.1603, 0.8267, 0.9605], ["O", 0.1309, 0.2945, 0.8491], ["O", 0.5164, 0.991, 0.6688], ["O", 0.9982, 0.1887, 0.9026], ["O", 0.8382, 0.674, 0.6681], ["Hf", 0.5268, 0.3536, 0.9329], ["O", 0.8161, 0.6516, 0.9646], ["O", 0.6414, 0.34, 0.8467], ["O", 0.9423, 0.6999, 0.9097], ["Hf", 0.6493, 0.1801, 0.8786], ["O", 0.8891, 0.3254, 0.7822], ["Hf", 0.3295, 0.9332, 0.7591], ["Hf", 0.1709, 0.0098, 0.7011], ["Hf", 0.8397, 0.9171, 0.7685], ["O", 0.4821, 0.9822, 0.9611], ["O", 0.1645, 0.3546, 0.7751], ["Hf", 0.5368, 0.8608, 0.9318], ["O", 0.6591, 0.7441, 0.7865], ["O", 0.0097, 0.0112, 0.6703], ["O", 0.1739, 0.0261, 0.9067], ["O", 0.2128, 0.5478, 0.7233], ["O", 0.3493, 0.1675, 0.9619], ["O", 0.3543, 0.1121, 0.7295], ["O", 0.4645, 0.668, 0.9064], ["Hf", 0.1037, 0.9654, 0.8218], ["Hf", 0.5685, 0.9229, 0.8139], ["N", 0.7765, 0.0478, 0.7921], ["Hf", 0.3162, 0.4979, 0.9319], ["Hf", 0.0287, 0.3978, 0.8687], ["N", 0.141, 0.487, 0.9099], ["O", 0.3276, 0.6707, 0.6699]]}, "definitions": "The barrier for holes is the channel's valence edge less the insulator's, and that for electrons is the insulator's conduction edge less the channel's. By our own rule, the glass's valence edge passes over one filled level for every 20 anions, which in oxides usually puts it 0.2 to 0.7 eV under the highest, and with nitrogen can put it further. Its conduction edge passes over up to as many empty levels that are spread over fewer than ten atoms.", "run_times": ["r²SCAN and HSE06 on the channel's crystal (8 atoms): 8 s on 16 vCPUs (Intel Xeon).", "melt, quench and vibrations of the glass with PET-MAD, 6 runs (99 atoms): 1,754 to 2,446 s each on 4 vCPUs (AMD EPYC).", "r²SCAN relaxation of the glass in the DFT code, 6 runs (99 atoms): 129 to 827 s each on 16 vCPUs (AMD EPYC, Intel Xeon).", "levels of the glass in the DFT code, once with HSE06 and twice with dielectric-dependent PBE0, 6 runs (99 atoms): 423 to 873 s each on 16 vCPUs (AMD EPYC, Intel Xeon).", "melt and quench of the insulator on the channel with PET-MAD, 10 runs (275 atoms): 788 to 2,543 s each on 16 vCPUs (AMD EPYC, Intel Xeon).", "r²SCAN relaxation of the stack in the DFT code, 10 runs (371 atoms): 254 to 537 s each on 16 vCPUs (AMD EPYC, Intel Xeon)."]}